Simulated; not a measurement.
{"property": "adsorption energy beyond DFT", "adsorbate": "HfCl4", "adsorbate_name": "hafnium tetrachloride", "adsorbate_formula": "Cl4Hf", "surface": "graphite(0001)", "series": ["Adsorption of the compounds MCl4 on graphite(0001), changing the central atom M", "Adsorption of HfCl4 on layered materials, changing the material"], "definition": "The energy of the slab with one adsorbate, less those of the relaxed clean slab and the free adsorbate, so that a negative one means binding. It has no zero-point, thermal or spin–orbit term.", "slab": "The slab was cut from the bulk crystal, with 3 sheets. The lowest 2 are held. Its cell has 150 C, and one adsorbate on one side, which is 0.77 per nm².", "structures": "A value beyond DFT is from single points on r²SCAN+rVV10's lattice and structures, and not at its own minimum. The structure with the adsorbate is the lowest found in which it stays whole, from poses that learned potentials proposed. No atom of it is within bonding distance of the surface, and it has no ordinary hydrogen bond.", "methods": {"RPA": "Exact exchange and the RPA's correlation on PBEsol's orbitals, with PAW, cutoffs of 570 eV for the orbitals and 200 eV for the response, and the DFT code's own corrections for that cutoff and for the mesh. It takes the whole slab, without spin, in a cell 26 Å high, with a shifted 2×2 mesh, and the free adsorbate in a box. The slab has Fermi–Dirac smearing of 0.1 eV.", "the functionals": "Plane-wave PAW DFT, with a dipole correction and Gaussian smearing of 0.2 eV, extrapolated to none. r²SCAN+rVV10 relaxed the slabs at a cutoff of 570 eV with a shifted 3×3 mesh. rev-vdW-DF2 and RPBE-D3 are self-consistent single points on those structures, at 510 eV. D3 is the dftd3 library's, with zero damping for RPBE. The free adsorbate is in a box, at Γ with 0.01 eV of smearing. The DFT code's cutoffs are the middle of a smooth edge, and its single points have its search for lower electronic states. The slab's runs have no spin."}, "known_errors": {"beyond DFT": "This sort of face and adsorbate is unchecked against measurements. Against 7 measured energies of small molecules on graphite, RPA erred by 0.07 eV (24%) on average, nearly all by binding too weakly, which met our marks; r²SCAN+rVV10 erred by 0.01 eV (4%) in the same cases. In tests of convergence alone, a finer mesh or a higher response cutoff moved the RPA by 0.01 eV (1%) on average.", "the functionals": "Against 9 measured energies of hydrocarbons, N₂ and CO on graphite or graphene, r²SCAN+rVV10 passed our check. It missed them by 0.01 eV on average (3% of their mean), and changes between like cases by 0.02 eV (7%). The other methods' errors in the energies were 6% in rev-vdW-DF2 and 6% in RPBE-D3. None of those adsorbates had Cl or Hf, so this case counts as unchecked. In 76 adsorptions of molecules on silicon and, less often, its oxide and nitride, mostly weak ones, the mean differences from our values corrected to CCSD(T) were 8% (0.05 eV) for r²SCAN+rVV10, 10% for rev-vdW-DF2, 12% for ωB97M-V, 15% for RPBE-D3 and 17% for HSE06-D3. In 70 random cases, two searches that were at least as thorough as this one differed by over 0.05 eV in five (by up to 1.2 eV, or about 50%), and in a sixth only one of them found a minimum with the molecule whole. So a lower structure is missed in a few per cent or more. In 25 cases, 1.3 to 2 times the area moved the energy by 0.02 eV on average (1%), and 0.19 at most. In 27 cases on nine crystalline faces, a slab half as thick again moved it by 0.01 eV on average (1%) and 0.08 at most, but on rutile TiO₂(110) the thickness moved it by up to 0.3 eV (12%)."}, "adsorption_energy_eV": {"RPA": -0.44, "r²SCAN+rVV10": -0.48, "rev-vdW-DF2": -0.44, "RPBE-D3": -0.45}, "agreement": "All the methods agree on the sign.", "structure": {"about": "In Å, from the slab's nearest atom, with z along the outward normal.", "cell_ang": [[12.274, 0.0, 0.0], [-6.137, 10.629, 0.0], [0.0, 0.0, 28.0]], "adsorbate": ["Hf 2.41 -1.40 4.06", "Cl 4.31 -0.32 3.35", "Cl 2.41 -1.40 6.36", "Cl 0.52 -0.29 3.35", "Cl 2.39 -3.59 3.35"], "nearest_atoms_of_the_slab": ["C 0.00 0.00 0.00", "C 2.45 -4.25 0.00", "C 4.91 0.00 0.00", "C 1.23 -3.54 0.00", "C 3.68 0.71 0.00", "C 1.23 0.71 0.00", "C 0.00 -1.42 0.00", "C 4.91 -1.42 0.00", "C 3.68 -3.54 0.00", "C 1.23 -2.13 0.01", "C 2.45 0.00 0.01", "C 3.68 -2.13 0.01", "C -1.23 0.71 0.01"]}, "run_times": ["the RPA on PBEsol's orbitals, in the DFT code, 2 runs (150 to 155 atoms): 349 to 417 s each on one H200.", "the RPA on PBEsol's orbitals, for the free adsorbate, in the DFT code (5 atoms): 23 s on one H100."]}